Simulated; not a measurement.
{"formula": "CsFeCr2O8", "space_group": "C2/m", "property": "effective masses", "method": {"name": "r²SCAN+U without spin–orbit coupling or phonons, as the bare bands' conductivity masses, averaged over each edge's carriers at 300 K", "program": "The DFT code and BoltzTraP2 26.3.1"}, "notes": ["A carrier's mass is the harmonic mean over directions.", "The distance to the next band is the least at one k-point, among the states within 0.1 eV of the edge.", "The moments are held in their order, which a real crystal may have lost at 300 K. Another order, even of nearly the same energy, can halve or double a heavy mass.", "Values are capped at 50 mₑ. A heavier mass is only rough, and the interpolation's noise can make it far too light.", "These masses can depend strongly on the U, and with the same U two codes differed by a quarter in one of our tests. Real carriers in such a crystal may hop as small polarons, which are left out.", "The remaining notes are on the crystal's structure and ground state.", "In our tests on oxides, the gap in r²SCAN with a U missed measured ones by 0.5 eV on average, and was about as often too wide as too narrow.", "r²SCAN+U can choose the wrong magnetic order, or give one to a crystal that really has none."], "caution": "Some of these results are doubtful; see the notes after them.", "structure": {"cell": {"a": 8.799, "b": 5.508, "c": 8.467, "beta": 95.96}, "sites": [["Cs", "2a", 0, 0, 0], ["Fe", "2c", 0, 0, 0.5], ["Cr", "4i", 0.3753, 0, 0.6884], ["O", "4i", 0.2251, 0, 0.557], ["O", "4i", 0.3268, 0, 0.8655], ["O", "8j", 0.0209, 0.2527, 0.335]], "relaxed_in": "r²SCAN+U (U = 2.5 eV on Fe and 1 eV on Cr)", "starting_structure": "a guess, made by putting other elements into another crystal's structure, and relaxing or resizing it with learned potentials"}, "values": {"electron_mass_mₑ": 3.0, "electron_masses_by_direction_mₑ": {"along b": 1.1, "at 4° from the normal to the bc plane": 11, "at 4° from c": 35}, "electron_density_of_states_mass_mₑ": 5.1, "effective_density_of_conduction_states_at_300_K_per_cm3": 2.9e+20, "distance_to_the_next_conduction_band_of_its_spin_eV": 0.12, "hole_mass_mₑ": 3.8, "hole_masses_by_direction_mₑ": {"along b": 2.1, "along a": 3.4, "normal to the ab plane": "over 50"}, "hole_density_of_states_mass_mₑ": 4.6, "effective_density_of_valence_states_at_300_K_per_cm3": 2.5e+20, "distance_to_the_next_valence_band_of_its_spin_eV": 0.09}, "ground_state": {"method": "r²SCAN+U", "program": "dft", "energy_above_hull_meV_per_atom": 0, "magnetic_order": "antiferromagnetic"}, "notes_on_the_results": {"notes": ["Holes: 2.07 mₑ along b, 3.36 along a and 120 normal to the ab plane, with a harmonic mean of 3.80. Their density-of-states mass, with all bands and valleys, is 4.64 mₑ. At the edge's own wavevector, the next band of its spin lies 0.20 eV lower. Among the states within 0.1 eV of the edge, that vertical distance falls to about 0.09 eV.", "The magnetic cell is twice as large as the crystal's primitive cell. That folds the bands, so the next band can be the same one, brought from another wavevector."], "on_the_method": {"known_error": "We have no test on magnets or on bands as narrow as its holes', whose masses depend strongly on the functional and the U, and whose real carriers often hop as small polarons."}}, "run_times": {"this_property": ["r²SCAN+U single point with band energies, 5 runs (24 atoms, 120 k-points, spin-polarised): from 75 s (bands at 273 k-points) to 2.8 min (bands at 320 k-points) on 16 vCPUs (Intel Xeon), summing to 10 min.", "BoltzTraP2, band interpolation and Boltzmann transport (24 atoms, 20 bands, 542 irreducible k-points): 9 s on 4 vCPUs (AMD EPYC).", "Together these used 2.8 vCPU-hours."]}}